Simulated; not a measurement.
{"formula": "Pb5O4(SO4)", "space_group": "P2_1/c", "property": "point defect", "of": {"defect": "Pb vacancy", "site": ["Pb", "4e", 0.3772, 0.0618, 0.6156]}, "method": {"name": "r²SCAN supercell at one k-point, searched from several starting structures in PBEsol, corrected for its size, and set against HSE06's band edges", "program": "VASP 6.6.1, with our DFT code for the band edges and the permittivity, and pydefect 0.10.1 for the correction"}, "notes": ["The band edges are HSE06's, by our DFT code, 3.4 eV apart. Aligned by the mean electrostatic potential, HSE06's valence-band top lies 0.39 eV below r²SCAN's, and its conduction-band bottom 0.16 eV above r²SCAN's, whose gap is 2.89 eV with the supercell's settings. These values leave out spin–orbit coupling, which narrows the ground state's gap by 0.13 eV. Unless it is said below, a deep level stays put while those edges move, so its depth changes by that edge's shift.", "Each charge's spin was chosen at a k-point that splits degenerate levels, and in PBEsol unless another came close there, so a higher one may be the true one. Only the nearest neighbours are listed, so longer bonds may be left out.", "The remaining notes are on the crystal's structure and ground state.", "The gap in r²SCAN is typically 20 to 30% too narrow, by our tests.", "With spin–orbit coupling a gap in r²SCAN is usually too narrow, so it needn't be nearer the real one than the gap without."], "caution": "Some of these results are doubtful; see the notes after them.", "values": {"stable_charges": null, "transition_levels": null, "formation_energy_with_fermi_level_at_valence_band_top_eV": null, "formation_energy_with_fermi_level_in_mid_gap_eV": null}, "structure": {"cell": {"a": 7.324, "b": 11.988, "c": 11.62, "beta": 91.23}, "sites": [["Pb", "4e", 0.1039, 0.2382, 0.3824], ["Pb", "4e", 0.1226, 0.5901, 0.8925], ["Pb", "4e", 0.1363, 0.5856, 0.3804], ["Pb", "4e", 0.3764, 0.7484, 0.6184], ["Pb", "4e", 0.3772, 0.0618, 0.6156], ["S", "4e", 0.3579, 0.0988, 0.1527], ["O", "4e", 0.1331, 0.7325, 0.4929], ["O", "4e", 0.1319, 0.0841, 0.4902], ["O", "4e", 0.1422, 0.668, 0.2107], ["O", "4e", 0.2025, 0.1757, 0.1259], ["O", "4e", 0.3244, -0.0104, 0.0993], ["O", "4e", 0.3741, 0.0863, 0.2808], ["O", "4e", 0.3904, 0.5946, 0.005], ["O", "4e", 0.4709, 0.6514, 0.3887]], "relaxed_in": "r²SCAN", "starting_structure": "a measured one from the Crystallography Open Database"}, "ground_state": {"method": "r²SCAN", "program": "our DFT code", "energy_above_hull_meV_per_atom": 0, "magnetic_order": "none"}, "notes_on_the_results": {"notes": ["Charges from +4 to −2 were calculated, in a supercell of 112 atoms whose images lie 13.6 Å apart. There, at one mean-value k-point, away from Γ, VASP relaxed 45 defect structures with PBEsol, and then, with r²SCAN, the best at each charge that the defect held. A relaxation stops, often at its first step in the second functional, once it is predicted to gain under 4 meV more in the first or 8 meV in the second, and that gain is counted. One that runs out of steps may have up to 50 meV left. The size correction (after Kumagai and Oba) uses a static permittivity of 14 to 22 by axis. Of three sites it is on the one that is lowest at a charge of −2, by 0.10 and 0.36 eV in PBEsol. Its other charges were started only there, and on another site its levels may differ. Of the five sites that Pb has, only three were calculated.", "The defect's levels aren't settled, since at a charge of +2 the whole cell rearranged. Started from the same rearrangement, the perfect supercell gains nothing that matters in PBEsol, so the rearrangement is the defect's own, and reaches too far for this cell.", "The study goes on without counting those runs of the defect, so none of the numbers below is settled. As the Fermi level rises through the gap, the defect's charge goes from +2 to 0, then −2. (+2/0) isn't settled: at a charge of +1, a further electron may well be held like the one before it, but this method can't show by how much. Whatever that state's energy, the charges +2 and 0 cross 0.30 eV above the valence-band top and 3.15 eV below the conduction-band bottom. The charge of 0 may not be stable at all, since the state at a charge of +1 may lie lower. (0/−2) lies 1.17 eV above the valence-band top and 2.28 eV below the conduction-band bottom. It takes more than one electron at once, but there the charge −1 lies 0.05 eV higher with its hole self-trapped (and its self-interaction taken out), so near that a negative U isn't shown.", "At a charge of −2, its 3 nearest O (at first 2.26 to 2.30 Å away) move by 0.2 to 0.6 Å outwards. At a charge of 0, one O atom nearby moves 1.5 Å towards the site, and then has 4 Pb at 2.16 to 2.64 Å, while one other O atom moves 1.2 Å away from the site. At a charge of +2, with two unpaired electrons and 95% of the atoms' spin on two O, one O atom nearby moves 1.7 Å towards the site, and then has 1 O at 1.22 Å, while one other O atom moves 1.0 Å towards the site.", "Formation energy, not settled: 1.35 eV with the Fermi level in mid-gap (1.87 eV at the valence-band top and −2.10 eV at the conduction-band bottom), under the conditions of growth that favour the defect most, with a chemical potential, counted from the element at 0 K, of −1.42 eV for Pb, in equilibrium with O₂ gas at 1000 K and 1 bar and solid Pb₂O(SO₄) from the Materials Project. Under the conditions that favour it least, it costs 1.05 eV more. Where the energy is below zero, the defect would form until it had moved the Fermi level.", "At a charge of −1 the defect can capture an electron from the conduction-band bottom, which frees 2.33 eV. Its luminescence isn't settled, since its levels aren't, so these numbers are only for information. The atoms then move, by 7.8 amu^½ Å in mass-weighted distance, and give 0.85 eV to phonons, so the emission peaks at 1.49 eV. Of that relaxation, 0.21 eV is the correction for the cell's size, mostly for the ions' polarisation beyond it. The motion and its forces are only those within the cell. By the forces that set off that motion, the phonons' mean energy is 46 meV, and so the Huang–Rhys factor is 18. That makes the band 0.46 eV wide at half its height in the cold, and 0.55 eV at 300 K. The two states' parabolas cross 0.65 eV up, which is the classical barrier to capture without light. Any error in HSE06's gap passes into these energies. This capture is at the level (−1/−2), 1.11 eV above the valence-band top and 2.33 eV below the conduction-band bottom. That isn't among the levels above, since the state at a charge of −1 misses being stable by 0.05 eV where it comes nearest. In that state the hole traps itself. 32% of its orbital is on one Pb, with 54% in all on four O nearby. The Pb's 4 bonds to O, of 2.23 to 2.57 Å, shorten by between 0.08 and 0.19 Å. The Pb moves 0.27 Å relative to those neighbours.", "At a charge of +4, +3, +2 and +1 at least one starting structure didn't settle, or rearranged the whole cell, and is left out. At a charge of 0 or above, the vacancy's holes can bond the anions around it in many ways. So further starting structures brought those anions together, or moved one towards the empty site. The most promising new structures, if any, were also relaxed in r²SCAN, and count where it finds them clearly lower. A still lower one isn't ruled out.", "These further numbers aren't settled. Another state at a charge of +2 isn't counted, since the whole cell rearranged. A state at a charge of +1 isn't counted, since this method can't put a further, loosely held hole on the same footing as the trapped first one. If they are counted, then by r²SCAN's own states, at +4, +3, +2, +1, 0, −1 and −2, without the trapped one, (+2/0) lies 0.82 eV above the valence-band top, and the metastable (+2/+1) lies 1.44 eV above the valence-band top.", "The remaining notes are on the crystal's structure and ground state.", "The ground state's band edges weren't searched for again with spin–orbit coupling, so its gap with that may be too wide."], "on_the_method": {"known_error": "This sort of defect wasn't checked systematically, but donors' levels deeper than 0.1 eV were 0.4 eV from measured ones on average, and anion vacancies' 0.6 eV; formation energies were 0.5 eV off for Schottky and Frenkel pairs, nearly all in halides, and a like calculation of neutral oxygen vacancies was 0.8 eV off."}}, "run_times": {"this_property": ["Our DFT code, r²SCAN single point, 2 runs (56 atoms): 18 s (8 k-points) and 55 s (40 k-points) on 16 vCPUs (Intel Xeon).", "Our DFT code, HSE06 single point with band energies (56 atoms, 6 k-points, bands at 1 k-point): 5.1 min on 32 vCPUs (Intel Xeon).", "Our DFT code, r²SCAN single point with band energies (56 atoms, 24 k-points, bands at 4 k-points): 36 s on 16 vCPUs (Intel Xeon).", "Our DFT code, r²SCAN DFPT Γ-point phonons, permittivity and Born charges with their ground state (56 atoms, 16 k-points, further k-points of its own for the field's response): 11 min on 16 vCPUs (Intel Xeon).", "pydefect, finite-size charge corrections, 54 runs: 2 to 7 s each on 4 vCPUs, summing to 2.2 min.", "Its runs, timed or not, include those on the perfect crystal, and any on an element, but not those behind its hull of competing phases."]}}